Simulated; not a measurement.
{"material": "amorphous Nb₀.₈Hf₀.₂O₂.₄ on Ge", "family": "amorphous insulators on silicon, germanium and other cubic channels", "design": {"channel": "Ge", "host": "Nb", "guest": "Hf", "share": 0.2, "nitrogen": 0}, "what": "band alignment of amorphous Nb₀.₈Hf₀.₂O₂.₄ and Ge(001), as the mean of 10 stacks", "method": "A stack is periodic, with two abrupt interfaces on Ge(001), and has no native oxide, interlayer, hydrogen or fixed charge. The insulator has just enough extra anions to take the electrons of the faces' cut bonds. The insulator was melted and quenched between the faces by the learned potential PET-MAD, with every mass set to 25 u, under restraints that keep the channel whole, its back bonds free of anions, the anions apart and the film unpolarised. Then r²SCAN relaxed it for up to about eight steps at one k-point, with the channel's inner planes held, and lined up the two sides by the potentials at their atoms. The insulator's edges are medians over 6 cells of the glass alone, which PET-MAD quenched and r²SCAN relaxed. They are from PBE0 with 1/ε∞ of exact exchange, in one snapshot of PET-MAD's zero-point and 300 K vibrations. The channel's edges are HSE06's at r²SCAN's lattice, with the valence edge raised as spin–orbit coupling raises r²SCAN's. The code is our DFT code, but for the channel's lattice and spin–orbit shift and the glass's ε∞, which are VASP's. The optical permittivity is from r²SCAN in VASP.", "check_against_measurements": {"summary": "This method failed its check, against internal photoemission from one group on 12 channels and photoemission from seven groups on silicon. Between channels, a change in the insulator's conduction edge over the channel's valence edge was 0.68 eV off (root mean square), where 0.5 was allowed and predicting no change gives 0.70. A change of insulator was 0.69 eV off for electrons, against 0.64, and 0.87 for holes, against 0.92. Without silica, both were about twice as far off as predicting no change. Against internal photoemission, the conduction edges of insulators other than silica lay 0.5 eV too low on silicon, on average, and 0.5 eV too high on germanium. Barriers for holes were 0.7 eV too high on average, and Al₂O₃'s and HfO₂'s on silicon 0.9 to 2.3 eV too high. Nine of the alloy channels weren't compared, SiGe among them. The channel's gap, which the barrier for electrons subtracts, is unchecked, as are the density, the permittivity and the bonds.", "properties": {}}, "caveats": ["The potential feels no long-range field, and it sets where the ions near the interface end up, and so the interface's dipole. Melting eight pairs again in r²SCAN moved their mean barriers by up to 0.7 eV, and the standard errors leave that out.", "A stack has a gap if r²SCAN gives it over 0.3 eV at its one k-point. The others are averaged in, and the mean is unsound if they are the majority.", "By our own rule, a cell is partly crystallised if its cations' strongest Bragg peak is over half a perfect crystal's. Glassy ones have 0.15 to 0.4 of it, and some lie between.", "The hybrid's gaps of these glasses can miss those of real films by about 2 eV either way. Silica's is 9.9 eV against a measured 8.9 (Afanas'ev and Stesmans, 2000)."], "percent_of_stacks_with_a_gap": 90.0, "channel_gap_ev": 0.618, "values": {"electron_barrier_ev": 1.115, "hole_barrier_ev": 3.405, "insulator_gap_ev": 5.138}, "standard_errors_of_sampling": {"electron_barrier_ev": 0.146, "hole_barrier_ev": 0.156, "insulator_gap_ev": 0.23}, "standard_deviation_between_stacks_ev": 0.307, "with_the_glass_edges_from": {"r2scan": {"electron_barrier_ev": 0.534, "hole_barrier_ev": 2.328}, "hse06": {"electron_barrier_ev": 0.86, "hole_barrier_ev": 3.031}, "dielectric_dependent_pbe0_at_rest": {"electron_barrier_ev": 1.283, "hole_barrier_ev": 3.64}}, "partly_crystallised_but_counted_with_the_rest": {"stacks": "0 of 10", "cells_of_the_glass": "0 of 6"}, "definitions": "The barrier for holes is the channel's valence edge less the insulator's, and that for electrons is the insulator's conduction edge less the channel's. By our own rule, the glass's valence edge passes over one filled level for every 20 anions, which in oxides usually puts it 0.2 to 0.7 eV under the highest, and with nitrogen can put it further. Its conduction edge passes over up to as many empty levels that are spread over fewer than ten atoms.", "run_times": ["r²SCAN and HSE06 on the channel's crystal in our DFT code (8 atoms): 44 s on 16 vCPUs (Intel Xeon).", "melt, quench and vibrations of the glass with PET-MAD, 6 runs (102 atoms): 2,470 to 2,648 s each on 4 vCPUs (AMD EPYC).", "r²SCAN relaxation of the glass in our DFT code, 6 runs (102 atoms): 309 to 752 s each on 16 vCPUs (AMD EPYC, Intel Xeon).", "levels of the glass in our DFT code, once with HSE06 and twice with dielectric-dependent PBE0, 6 runs (102 atoms): 361 to 757 s each on 16 vCPUs (AMD EPYC, Intel Xeon).", "melt and quench of the insulator on the channel with PET-MAD, 10 runs (223 atoms): 582 to 1,349 s each on 16 vCPUs (AMD EPYC, Intel Xeon).", "r²SCAN relaxation of the stack in our DFT code, 10 runs (223 atoms): 328 to 590 s each on 16 vCPUs (AMD EPYC, Intel Xeon)."]}